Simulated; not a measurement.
{"formula": "FeGa3", "space_group": "P4_2/mnm", "property": "sound speeds, the Debye temperature, and rough estimates of the thermal conductivity", "method": {"name": "Christoffel's equation for sound, starting from the crystal as relaxed in r²SCAN+D3", "program": "dft", "run_in": "r²SCAN+D3", "by_quantity": ["Debye temperature, longitudinal speed of sound, transverse speed of sound: r²SCAN+D3, from the elastic constants"], "in_general": "The elastic constants, from strained cells in the ground state's own method, give the speeds and the Debye temperature. Cahill's model gives the conductivity of a glass, and Slack's formula a rough one for the crystal, with no scattering calculated and the anharmonicity guessed from Poisson's ratio. In our test on 51 measured crystals, with r²SCAN's elastic constants, Slack's was typically off by a factor of 2.6, either way. The ground state's own program gives the stresses. Our own scripts fit the elastic constants to them, and apply the published formulas."}, "structure": {"cell": {"a": 6.161, "c": 6.454}, "sites": [["Fe", "4f", 0.1567, 0.1567, 0], ["Ga", "4c", 0, 0.5, 0], ["Ga", "8j", 0.3447, 0.3447, 0.2633]], "relaxed_in": "r²SCAN+D3", "starting_structure": "a measured one from the Crystallography Open Database"}, "values": {"longitudinal_sound_speed_of_a_polycrystal_in_km/s": 5.61, "shear_sound_speed_of_a_polycrystal_in_km/s": 3.29, "Debye_mean_of_the_sound_speeds_in_km/s": 3.63, "highest_sound_speed_in_any_direction_in_km/s": 5.89, "lowest_sound_speed_in_any_direction_in_km/s": 2.73, "acoustic_impedance_of_a_polycrystal_in_MRayl": 40.3, "Debye_temperature_from_the_elastic_constants_in_K": 435, "least_lattice_thermal_conductivity_at_300_K_by_Cahill's_model_in_W/(m_K)": 0.97, "lattice_thermal_conductivity_at_300_K_by_Slack's_formula_in_W/(m_K)": 11.0}, "notes_on_the_results": {"notes": ["Sound, from the elastic constants by the DFT code's r²SCAN+D3: in a polycrystal 5.61 km/s lengthwise and 3.29 in shear, from a bulk modulus of 123 GPa, a shear modulus of 77.9 GPa and a density of 7.19 g/cm³. Its acoustic impedance is 40.3 MRayl.", "The three waves' speeds in km/s are 5.62, 3.61 and 3.58 along a; 4.80, 3.61 and 3.61 along c. Over all directions they range from 2.73 to 5.89.", "Debye temperature: 435 K, from a mean speed of 3.63 km/s, which is over the single crystal's directions and weights the slowest waves most.", "Cahill's model gives 0.97 W/(m K) at 300 K for the conductivity that its lattice would have as a glass, which is roughly the least that it could have.", "Slack's formula gives 11 W/(m K) at 300 K, for 16 atoms in the primitive cell and a Grüneisen parameter of 1.44, which is only guessed from Poisson's ratio, 0.24. No scattering of phonons was calculated."]}, "run_times": {"this_calculation": ["r²SCAN+D3 relaxation in a fixed cell for the elastic constants, 4 runs (16 atoms, 200 k-points, 4 steps): 34 to 69 s each on 16 vCPUs, summing to 3.1 min."]}}